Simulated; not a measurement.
{"material": "amorphous Sc₀.₈Ta₀.₂O₁.₇ on InAs", "family": "amorphous insulators on silicon, germanium and other cubic channels", "design": {"channel": "InAs", "host": "Sc", "guest": "Ta", "share": 0.2, "nitrogen": 0}, "what": "one cell of amorphous Sc₀.₈Ta₀.₂O₁.₇", "formula": "Sc32Ta8O68", "method": "Quenched from the melt with the learned potential PET-MAD, which also gave the vibrations, and relaxed with its cell in r²SCAN (our DFT code). The gap with vibrations is from one snapshot, so its difference from the gap at rest is noisy. A gap is at Γ. It passes over one filled level for every 20 anions, and up to as many empty ones that are spread over fewer than ten atoms. The number of empty levels that are passed over is 0 in r²SCAN, 1 in HSE06, and in dielectric-dependent PBE0 1 at rest and 3 in the snapshot. So those four gaps may not all end on the same level. With no empty level passed over in each, and the same filled ones, the gaps would be 4.25, 5.36, 6.02 and 5.57 eV. Our DFT code is version 0.2.0, and VASP is version 6.6.1, in our patched build r10. PET-MAD gives forces in two ways, as the gradient of its energy and by a quicker direct prediction, which needn't agree with it. This cell was quenched with the gradient, and the glasses in the method's own check against measurements with the direct forces. The optical permittivity is from r²SCAN in VASP.", "check_against_measurements": {"summary": "This method failed its check, against internal photoemission from one group on 12 channels and photoemission from seven groups on silicon. Between channels, a change in the insulator's conduction edge over the channel's valence edge was 0.68 eV off (root mean square), where 0.5 was allowed and predicting no change gives 0.70. A change of insulator was 0.69 eV off for electrons, against 0.64, and 0.87 for holes, against 0.92. Without silica, both were about twice as far off as predicting no change. Against internal photoemission, the conduction edges of insulators other than silica lay 0.5 eV too low on silicon, on average, and 0.5 eV too high on germanium. Barriers for holes were 0.7 eV too high on average, and Al₂O₃'s and HfO₂'s on silicon 0.9 to 2.3 eV too high. Nine of the alloy channels weren't compared, SiGe among them. The channel's gap, which the barrier for electrons subtracts, is unchecked, as are the density, the permittivity and the bonds.", "properties": {}}, "caveats": ["By our own rule, a cell is partly crystallised if its cations' strongest Bragg peak is over half a perfect crystal's. Glassy ones have 0.15 to 0.4 of it, and some lie between.", "The hybrid's gaps of these glasses can miss those of real films by about 2 eV either way. Silica's is 9.9 eV against a measured 8.9 (Afanas'ev and Stesmans, 2000)."], "quench_ps": 14.4, "partly_crystallised": false, "density_g_cm3": 4.8, "optical_permittivity_zz": 4.206, "gap_ev": {"r2scan": 4.248, "hse06": 5.441, "dielectric_dependent_pbe0": 6.094, "dielectric_dependent_pbe0_with_vibrations": 6.024}, "cations": {"Sc": {"anions_around": 5.969, "median_bond_angstrom": 2.114}, "Ta": {"anions_around": 5.875, "median_bond_angstrom": 1.99}}, "largest_force_left_ev_angstrom": 0.039, "structure_from_learned_potential": {"lattice_angstrom": [[11.106, 0.0, 0.0], [0.0, 11.106, 0.0], [0.0, 0.0, 11.106]], "sites_fractional": [["O", 0.8892, 0.5187, 0.587], ["O", 0.8489, 0.2511, 0.138], ["Sc", 0.7619, 0.6276, 0.6668], ["O", 0.6126, 0.3862, 0.8856], ["O", 0.1865, 0.3702, 0.4265], ["O", 0.2519, 0.6367, 0.2684], ["O", 0.2563, 0.9628, 0.1349], ["O", 0.4293, 0.782, 0.8645], ["O", 0.5097, 0.2142, 0.0481], ["Sc", 0.6703, 0.2795, 0.7542], ["O", 0.5373, 0.299, 0.3959], ["Sc", 0.8685, 0.3268, 0.5784], ["O", 0.637, 0.7099, 0.778], ["Ta", 0.6566, 0.5775, 0.132], ["O", 0.8533, 0.2849, 0.757], ["Ta", 0.8873, 0.0093, 0.5662], ["O", 0.5037, 0.925, 0.0389], ["Ta", 0.9947, 0.1664, 0.1106], ["Sc", 0.3004, 0.4686, 0.5552], ["O", 0.2025, 0.0716, 0.4768], ["O", 0.8415, 0.831, 0.2708], ["O", 0.7934, 0.4687, 0.0487], ["Ta", 0.3478, 0.5601, 0.1294], ["Sc", 0.0809, 0.6178, 0.1893], ["Sc", 0.2955, 0.7217, 0.7479], ["Sc", 0.5328, 0.5343, 0.8185], ["O", 0.7116, 0.1616, 0.9117], ["O", 0.9574, 0.1609, 0.5434], ["Ta", 0.8014, 0.7171, 0.3847], ["O", 0.0911, 0.8005, 0.2005], ["Sc", 0.6326, 0.8946, 0.5537], ["Sc", 0.4886, 0.2608, 0.231], ["Ta", 0.2677, 0.8207, 0.2261], ["Sc", 0.1607, 0.9732, 0.7084], ["Sc", 0.0262, 0.4803, 0.4374], ["O", 0.3555, 0.5417, 0.7306], ["O", 0.3998, 0.5217, 0.9713], ["O", 0.1843, 0.8662, 0.8525], ["O", 0.9747, 0.6565, 0.3892], ["Sc", 0.1497, 0.228, 0.5434], ["O", 0.2141, 0.8626, 0.3885], ["O", 0.1875, 0.5274, 0.0654], ["Sc", 0.6009, 0.4346, 0.4972], ["Sc", 0.0228, 0.2599, 0.8056], ["O", 0.586, 0.0898, 0.2616], ["O", 0.4422, 0.5275, 0.4763], ["O", 0.1567, 0.1594, 0.7278], ["Sc", 0.833, 0.02, 0.8497], ["Sc", 0.9314, 0.5257, 0.9548], ["O", 0.6417, 0.8117, 0.3713], ["Sc", 0.6229, 0.1438, 0.4371], ["O", 0.028, 0.4523, 0.2452], ["O", 0.0135, 0.7398, 0.6657], ["Sc", 0.5503, 0.0771, 0.9293], ["O", 0.3286, 0.7412, 0.0799], ["O", 0.1402, 0.2548, 0.0732], ["O", 0.6687, 0.7719, 0.0999], ["O", 0.5078, 0.6121, 0.2122], ["Sc", 0.0964, 0.01, 0.3419], ["Sc", 0.0143, 0.7726, 0.8422], ["O", 0.9687, 0.1405, 0.9402], ["O", 0.7917, 0.7771, 0.5503], ["O", 0.5154, 0.1767, 0.767], ["O", 0.1551, 0.6316, 0.8236], ["O", 0.0549, 0.4244, 0.8657], ["O", 0.3228, 0.2919, 0.6176], ["Sc", 0.8491, 0.4078, 0.2349], ["Sc", 0.3239, 0.8978, 0.9741], ["O", 0.9867, 0.0078, 0.1616], ["O", 0.3521, 0.0723, 0.9115], ["O", 0.1521, 0.5799, 0.5486], ["O", 0.3583, 0.4089, 0.2032], ["O", 0.9763, 0.9816, 0.7232], ["Sc", 0.2395, 0.4787, 0.8894], ["O", 0.474, 0.7941, 0.5503], ["Sc", 0.5795, 0.9136, 0.2216], ["Sc", 0.3531, 0.938, 0.5098], ["O", 0.6369, 0.4808, 0.6743], ["Sc", 0.1946, 0.3126, 0.252], ["O", 0.9964, 0.9177, 0.4688], ["Sc", 0.9294, 0.8397, 0.1157], ["O", 0.0535, 0.3651, 0.6279], ["O", 0.8882, 0.6151, 0.8116], ["O", 0.3373, 0.0274, 0.678], ["O", 0.2341, 0.8287, 0.615], ["Sc", 0.3155, 0.1966, 0.0368], ["O", 0.9041, 0.8807, 0.9401], ["O", 0.7874, 0.5947, 0.2441], ["Sc", 0.0323, 0.5474, 0.6982], ["O", 0.064, 0.184, 0.2832], ["O", 0.6102, 0.6097, 0.9704], ["O", 0.7584, 0.0185, 0.4541], ["O", 0.2975, 0.3, 0.8764], ["Ta", 0.5928, 0.7905, 0.9331], ["O", 0.7522, 0.9979, 0.6793], ["O", 0.8702, 0.3765, 0.4033], ["Sc", 0.0953, 0.7568, 0.5086], ["O", 0.9786, 0.6704, 0.0438], ["O", 0.6284, 0.4054, 0.1787], ["Sc", 0.5044, 0.6894, 0.4072], ["O", 0.3234, 0.1892, 0.2191], ["O", 0.6929, 0.2721, 0.5679], ["O", 0.6722, 0.5969, 0.4479], ["Ta", 0.3459, 0.1844, 0.7488], ["O", 0.4274, 0.842, 0.2989], ["O", 0.5157, 0.0251, 0.5083], ["Sc", 0.6825, 0.3051, 0.0259], ["O", 0.6683, 0.9311, 0.8834]]}, "structure_after_r2scan": {"lattice_angstrom": [[11.092, 0.105, -0.374], [0.105, 10.981, 0.101], [-0.374, 0.101, 11.302]], "sites_fractional": [["O", 0.8953, 0.5182, 0.5885], ["O", 0.847, 0.2597, 0.1333], ["Sc", 0.7686, 0.6298, 0.6513], ["O", 0.6231, 0.389, 0.8737], ["O", 0.1809, 0.3672, 0.4309], ["O", 0.2525, 0.6579, 0.2775], ["O", 0.2575, 0.9775, 0.1067], ["O", 0.4342, 0.7809, 0.8542], ["O", 0.5169, 0.2138, 0.0485], ["Sc", 0.6728, 0.2705, 0.7543], ["O", 0.5554, 0.3136, 0.3825], ["Sc", 0.8704, 0.3171, 0.5842], ["O", 0.6547, 0.703, 0.7834], ["Ta", 0.6538, 0.5824, 0.1201], ["O", 0.8609, 0.238, 0.7511], ["Ta", 0.8841, 0.0004, 0.568], ["O", 0.5193, 0.9113, 0.0433], ["Ta", 0.989, 0.1675, 0.114], ["Sc", 0.3133, 0.4677, 0.5554], ["O", 0.1941, 0.0668, 0.4934], ["O", 0.8392, 0.8346, 0.2669], ["O", 0.7825, 0.482, 0.0467], ["Ta", 0.3487, 0.564, 0.1509], ["Sc", 0.0736, 0.6212, 0.2046], ["Sc", 0.2897, 0.706, 0.7464], ["Sc", 0.5478, 0.5408, 0.7982], ["O", 0.7153, 0.1632, 0.9164], ["O", 0.9577, 0.1501, 0.5358], ["Ta", 0.8026, 0.7231, 0.3797], ["O", 0.0848, 0.8092, 0.1806], ["Sc", 0.6351, 0.9004, 0.5439], ["Sc", 0.4909, 0.2776, 0.2209], ["Ta", 0.2537, 0.8367, 0.2133], ["Sc", 0.1626, 0.9636, 0.6771], ["Sc", 0.0222, 0.4766, 0.4462], ["O", 0.3846, 0.552, 0.7097], ["O", 0.3764, 0.4901, 0.0089], ["O", 0.1929, 0.8579, 0.8348], ["O", 0.9791, 0.659, 0.3894], ["Sc", 0.1506, 0.2308, 0.5514], ["O", 0.2032, 0.8822, 0.3705], ["O", 0.1774, 0.5107, 0.1068], ["Sc", 0.6112, 0.4417, 0.4936], ["Sc", 0.0349, 0.2485, 0.8149], ["O", 0.5767, 0.1013, 0.2651], ["O", 0.4503, 0.5308, 0.4731], ["O", 0.154, 0.1427, 0.7246], ["Sc", 0.8319, 0.0321, 0.8438], ["Sc", 0.9115, 0.5394, 0.9479], ["O", 0.6406, 0.8164, 0.3609], ["Sc", 0.622, 0.1529, 0.4373], ["O", 0.0158, 0.4553, 0.2605], ["O", 0.0521, 0.7368, 0.6645], ["Sc", 0.5533, 0.0776, 0.9365], ["O", 0.3155, 0.7417, 0.0813], ["O", 0.1326, 0.262, 0.0749], ["O", 0.7159, 0.7489, 0.0619], ["O", 0.5142, 0.6267, 0.2107], ["Sc", 0.0753, 0.0187, 0.3583], ["Sc", 0.0135, 0.7968, 0.8247], ["O", 0.9768, 0.1334, 0.9466], ["O", 0.8045, 0.79, 0.5454], ["O", 0.5115, 0.1827, 0.7761], ["O", 0.177, 0.5972, 0.8334], ["O", 0.0269, 0.4218, 0.8755], ["O", 0.3173, 0.2923, 0.6313], ["Sc", 0.8406, 0.4091, 0.2423], ["Sc", 0.3323, 0.8848, 0.9614], ["O", 0.9641, 0.0112, 0.1698], ["O", 0.3633, 0.0626, 0.9105], ["O", 0.1574, 0.5689, 0.5551], ["O", 0.3619, 0.4274, 0.2506], ["O", 0.978, 0.9648, 0.7254], ["Sc", 0.2103, 0.4488, 0.9398], ["O", 0.4877, 0.7994, 0.5391], ["Sc", 0.5612, 0.9309, 0.2287], ["Sc", 0.3559, 0.9417, 0.5028], ["O", 0.6563, 0.4834, 0.6701], ["Sc", 0.1931, 0.332, 0.2481], ["O", 0.0047, 0.9113, 0.4876], ["Sc", 0.9097, 0.8363, 0.1045], ["O", 0.051, 0.3555, 0.6409], ["O", 0.9019, 0.6368, 0.7987], ["O", 0.3416, 0.0235, 0.6774], ["O", 0.2549, 0.8199, 0.5986], ["Sc", 0.2918, 0.1623, 0.0466], ["O", 0.906, 0.8866, 0.934], ["O", 0.7758, 0.5942, 0.2563], ["Sc", 0.0429, 0.5444, 0.7074], ["O", 0.0731, 0.1864, 0.277], ["O", 0.5664, 0.6098, 0.9718], ["O", 0.7566, 0.0206, 0.4488], ["O", 0.262, 0.2775, 0.8828], ["Ta", 0.6037, 0.789, 0.92], ["O", 0.7507, 0.9984, 0.6734], ["O", 0.8632, 0.3713, 0.4103], ["Sc", 0.1104, 0.7488, 0.5025], ["O", 0.967, 0.6612, 0.0579], ["O", 0.6273, 0.4092, 0.1697], ["Sc", 0.504, 0.6935, 0.4014], ["O", 0.3251, 0.2066, 0.2105], ["O", 0.6908, 0.2717, 0.5725], ["O", 0.6791, 0.6097, 0.4607], ["Ta", 0.3403, 0.173, 0.7593], ["O", 0.4146, 0.8596, 0.2989], ["O", 0.5133, 0.0344, 0.5021], ["Sc", 0.6774, 0.3075, 0.0237], ["O", 0.6646, 0.9381, 0.8739]]}, "run_times": ["r²SCAN and HSE06 on the channel's crystal in our DFT code (8 atoms): 52 s on 16 vCPUs (AMD EPYC).", "melt and quench of the insulator on the channel with PET-MAD, 10 runs (262 atoms): 671 to 1,793 s each on 16 vCPUs (AMD EPYC, Intel Xeon).", "r²SCAN relaxation of the stack in our DFT code, 10 runs (262 atoms): 370 to 686 s each on 16 vCPUs (AMD EPYC, Intel Xeon).", "melt, quench and vibrations of the glass with PET-MAD, on its energy's gradient, 6 runs (108 atoms): 2,922 to 3,204 s each on 4 vCPUs (Intel Xeon).", "r²SCAN relaxation of the glass in our DFT code, 6 runs (108 atoms): 87 to 781 s each on 16 vCPUs (AMD EPYC, Intel Xeon).", "levels of the glass in our DFT code, once with HSE06 and twice with dielectric-dependent PBE0, 6 runs (108 atoms): 212 to 793 s each on 16 vCPUs (AMD EPYC, Intel Xeon)."]}